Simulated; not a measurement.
{"formula": "Pd3S", "space_group": "Cmcm", "property": "orbital make-up of the electronic states", "method": {"name": "r²SCAN, with Löwdin's projections of the states", "program": "our DFT code", "known_error": "In our tests on 61 crystals, our DFT code and VASP agreed within 0.05 eV on a centre and 1 point on a share nine times in ten, but another choice of orbitals often changes a share by 10 to 60% of itself, and typically moves a centre by 0.1 eV, or by 0.3 for an early metal's d and 0.7 for a metal's p."}, "notes": ["Our DFT code projects the states on free atoms' orbitals, made orthogonal by Löwdin's method, and our own script averages over energy, so counts and shares are approximate.", "A shell's centre is the mean energy of the middle 80% of its filled states, over all its element's atoms, and its marks are the means around their 10% and 90% points. Its count includes its share of the bonds, so a formally empty shell has one too.", "Energies are from the Fermi level, and states are counted down to −12 eV, or −17 for S 3p. A shell may have gaps between its marks, so its centre is a mean and needn't be a level. Weight in a distant band can pull a mark far out, and the centre too.", "Densities of states are of both spins, and are converged to about 5%, except beside narrow peaks and in dips. Those at the Fermi level are averaged over about 0.1 eV, so beside a steep edge they take in its tail.", "The rest of the states lies in shells that aren't named, such as most elements' outer s, or in no orbital, as between the atoms. Most metals' empty p shells aren't projected on, so their neighbours' counts and shares take in part of that weight."], "values": {"filled_shells": {"Pd 4d": {"electrons_per_atom": 9.2, "centre_eV": -2.61, "lower_mark_eV": -5.0, "upper_mark_eV": -0.9}, "S 3p": {"electrons_per_atom": 4.3, "centre_eV": -5.63, "lower_mark_eV": -7.5, "upper_mark_eV": -1.2}}, "states_at_the_fermi_level_per_eV_per_atom": 0.25, "mean_states_per_eV_per_atom_in_ranges_from_the_fermi_level": {"−1.5 to 0 eV": 1.26, "−0.3 to 0 eV": 0.43, "0 to 0.3 eV": 0.4, "0 to 1.5 eV": 0.33}, "shares_at_the_fermi_level_percent": {"Pd 4d": 67, "S 3p": 19, "the rest": 14}, "states_at_the_fermi_level_per_eV_per_atom_of_its_element": {"Pd 4d": 0.22, "S 3p": 0.19}}, "structure": {"cell": {"a": 7.357, "b": 5.352, "c": 6.411}, "sites": [["Pd", "4a", 0, 0, 0], ["Pd", "8g", 0.1942, 0.3452, 0.25], ["S", "4c", 0, 0.6919, 0.25]], "relaxed_in": "r²SCAN", "starting_structure": "a calculated one from the Materials Project"}, "ground_state": {"method": "r²SCAN", "program": "our DFT code", "energy_above_hull_meV_per_atom": 0, "magnetic_order": "none"}, "notes_on_the_results": {"notes": ["Within 1.5 eV of the Fermi level the density of states, per eV and atom and averaged over about 0.1 eV, is highest (2.31) at −1.45 eV. Within 1.5 eV of the Fermi level it is lowest (0.11) at the upper end of that range."]}, "run_times": {"this_property": ["Our DFT code, r²SCAN single point with density of states (8 atoms, 384 k-points, 2,250-point k-mesh for the density of states): 13 s on 16 vCPUs (AMD EPYC)."]}}